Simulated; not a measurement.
{"formula": "HC(NH2)2SnI3", "space_group": "Amm2", "property": "refractive index and optical absorption", "method": {"name": "r²SCAN by independent particles, moved to HSE06's gap, without excitons, local fields, phonons or spin–orbit coupling", "program": "dft", "known_error": "In our tests on 54 crystals with direct gaps over 1.2 eV, it missed the refractive index measured below the gap by 3% on average, while Abbe numbers were about a quarter too high, and absorption near the edge was often only half the measured."}, "notes": ["Local fields, which are strong in a molecule or a molecular ion, would lower the index most along its bonds, and can halve the birefringence. If p, d or f levels of I form a band edge, spin–orbit coupling mixes them, which can shrink the spread between polarisations.", "The onsets share the error of HSE06's gap. In our tests on 150 semiconductors to which it gave 1 to 4 eV, HSE06 missed the measured gap by 0.3 eV on average, and was up to about 1 eV too narrow in ionic ones.", "If this is a halide perovskite, its gap with the coupling is far too narrow: in our tests by 0.5 eV with germanium, and in static cubic cells by 1.1 to 2.1 with tin and 1.5 with lead.", "Coordinates of k are in the reciprocal axes of the conventional cell.", "The remaining notes are on the crystal's structure and ground state.", "With spin–orbit coupling a gap in r²SCAN is usually too narrow, so it needn't be nearer the real one than the gap without."], "caution": "Some of these results are doubtful; see the notes after them.", "structure": {"cell": {"a": 6.483, "b": 8.69, "c": 9.141}, "sites": [["Sn", "2a", 0, 0, 0], ["C", "2b", 0.5, 0, 0.475], ["N", "4c", 0.3226, 0, 0.5421], ["H", "2b", 0.5, 0, 0.3562], ["H", "4c", 0.1925, 0, 0.4817], ["H", "4c", 0.3104, 0, 0.6525], ["I", "2b", 0.5, 0, -0.015], ["I", "4d", 0, 0.2431, 0.2781]], "relaxed_in": "r²SCAN", "starting_structure": "a calculated one from the Materials Project"}, "values": {"refractive_index_at_long_wavelengths": 2.5, "electronic_permittivity": 6.27, "refractive_index_at_589_nm": 3.05, "refractive_index_at_589_nm_by_polarisation": {"along a": 3.1, "along b": 3.05, "along c": 2.99}, "birefringence_at_long_wavelengths": 0.1, "birefringence_at_589_nm": 0.113, "abbe_number": null, "onset_of_direct_absorption_at_1_per_μm_eV": 1.21, "onset_above_band_gap_eV": 0.15, "onset_of_direct_absorption_at_10_per_μm_eV": 1.94, "direct_absorption_at_589_nm_per_μm": 15, "efficiency_of_an_ideal_solar_cell_0.5_μm_thick_by_direct_absorption_percent": 28.6}, "measured": ["The measured electronic permittivity is 8 ± 0.9, by infrared reflectance, on films (Lim et al., ACS Energy Letters, 2025).", "Measured on SnH5CI3N2 (Amm2): electronic permittivity 8 (film, doped, Drude-Lorentz fit of mid-infrared reflectance near 1710 cm-1)."], "ground_state": {"method": "r²SCAN", "program": "dft", "energy_above_hull_meV_per_atom": 58, "magnetic_order": "none"}, "notes_on_the_results": {"notes": ["Every transition is moved up by 0.24 eV, which makes the least direct gap 1.06 eV, as in HSE06. That is also its band gap.", "The transition across r²SCAN's least direct gap, at the zone-boundary point k = (0.5, 0, 1), is allowed: its Kane energy 2|p|²/m is 2.67 eV, as a mean over polarisations (8.0 along a, 0.00 along b and 0.00 along c).", "Some polarisation reaches 1 per μm at 1.09 eV, and at 1.37 eV all of them do, a spread of 0.27 eV. By axis, it is first reached at 1.09 eV along a, 1.37 eV along b and 1.24 eV along c.", "Up to 8 eV, the mean ε₂, smoothed, has peaks of 6.5 at 3.1 eV and 3.8 at 6.6 eV.", "Light of 589 nm lies above the direct gap, so the index there is the real part of a complex one, which we haven't tested and which can change fast with the wavelength. The mean index doesn't rise from 656 nm to 486, where it is 2.97 and 2.67, so it has no Abbe number.", "Sunlight (AM1.5G) offers 45.1 mA/cm² above the band gap of 1.06 eV, of which a film 500 nm thick on a mirror, with no reflection at its front, absorbs 40.5. With only the radiative loss of a perfect absorber with that gap, a film's efficiency would be 28.6%.", "Spin–orbit coupling, which is left out, narrows the least direct gap by 0.31 eV, and may move the onsets by as much. A solar cell's efficiency could be far from this one.", "The remaining notes are on the crystal's structure and ground state.", "At its size, the gap in r²SCAN is typically 20 to 40% too narrow, by our tests, and can be under half the real one."]}, "run_times": {"this_property": ["HSE06 single point with band energies (12 atoms, 54 k-points, bands at 2 k-points): 26 s on 16 vCPUs (AMD EPYC).", "r²SCAN single point with independent-particle optics, 2 runs (12 atoms, 128 k-points): 28 s (1 k-point for the optics, 18 empty bands) and 4.4 min (49 empty bands) on 4 vCPUs (AMD EPYC).", "Together these used 26 vCPU-minutes."]}}